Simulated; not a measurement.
{"formula": "AgAlS2", "space_group": "I-42d", "property": "relaxed structure and ground state", "method": {"name": "rVV10", "program": "VASP 6.6.1", "in_general": "The crystal is relaxed with density functional theory in VASP, a plane-wave PAW code, using rVV10, a nonlocal van der Waals functional, with spin. DFT starts from a learned potential's guess (PET-MAD or PET-OMat) where that lies near the starting structure, and from the starting structure too where the guess goes far. A few collinear magnetic orders are tried wherever a moment survives, and the relaxation keeps the starting symmetry unless such an order lowers it. All this is at 0 K, for perfectly ordered crystals, without zero-point energy, spin–orbit coupling or a Hubbard U. VASP gives the energies, forces and stresses, and our own optimiser moves the atoms and the cell, with the stress corrected for the finite cutoff."}, "structure": {"cell": {"a": 5.776, "c": 10.453}, "sites": [["Ag", "4a", 0, 0, 0], ["Al", "4b", 0, 0, 0.5], ["S", "8d", 0.2955, 0.25, 0.125]], "relaxed_in": "rVV10", "starting_structure": "a measured one from the Crystallography Open Database", "before_relaxation": {"space_group": "I-42d", "cell": {"a": 5.695, "c": 10.26}, "sites": [["Ag", "4a", 0, 0, 0], ["Al", "4b", 0, 0, 0.5], ["S", "8d", 0.3, 0.25, 0.125]]}}, "values": {"volume_Å3_per_atom": 21.8, "density_g_per_cm3": 3.79, "formation_energy_eV_per_atom": -0.818, "band_gap_eV": 1.71, "least_direct_gap_eV": 1.71, "magnetic_order": "none"}, "measured": ["Measured at an unlisted temperature: a = 5.695 Å and c = 10.260 Å (Hahn et al., Zeitschrift für anorganische und allgemeine Chemie, 1953; COD 1509153). The relaxed volume is 4.8% larger. In the measured cell, the relaxed fractional coordinates put every atom within 0.03 Å of its measured place."], "notes_on_the_results": {"notes": ["Relaxed AgAlS₂: space group I-42d, 8 atoms in the primitive cell, 21.80 Å³ per atom, 3.79 g/cm³", "Neighbours: Ag has 4 S at 2.59 Å [AgS₄ tetrahedron, angles 105 to 119°]. Al has 4 S at 2.28 Å [AlS₄ tetrahedron]. S has 2 Al at 2.28 Å (118° apart) and 2 Ag at 2.59 Å. The shortest Ag–Ag distance is 3.89 Å, Ag–Al 3.89 Å and Al–Al 3.89 Å.", "Formation energy: −0.818 eV per atom, from fcc Ag (space group Fm-3m), fcc Al (space group Fm-3m) and orthorhombic S₈ (space group Fddd).", "Magnetism: no moments survive from a start with parallel spins.", "Band gap (rVV10): 1.71 eV, direct, at Γ. The valence bands are as high at a point near k = (0.58, 0, 0), to within 0.01 eV. Here k is in the reciprocal axes of the conventional cell."]}, "run_times": {"this_calculation": ["VASP, rVV10 single point, 2 runs (8 atoms): 31 s (32 k-points, spin-polarised, light settings) and 37 s (5×5×5 k-mesh) on 16 vCPUs.", "The learned potential PET-OMat, finite-difference Hessian to precondition DFT's relaxation (8 atoms): 11 s on 4 vCPUs (AMD EPYC).", "VASP, rVV10 relaxation (8 atoms, 32 k-points, 3 steps): 61 s on 16 vCPUs (AMD EPYC).", "VASP, rVV10 single point with band energies (8 atoms, 75 k-points, bands at 69 k-points): 60 s on 16 vCPUs (Intel Xeon).", "Together these used 51 vCPU-minutes."]}}